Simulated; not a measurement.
{"formula": "La3Pt3Ga", "space_group": "C2/m", "property": "electric field gradients and quadrupole couplings", "method": {"name": "r²SCAN", "program": "dft", "known_error": "These runs use's own PAW data, which differ from the ground state's."}, "notes": ["The gradients are for atoms at rest. Vzz is the tensor's principal value of largest size. A coupling is the size of eQVzz/h, for the isotope's tabulated quadrupole moment Q (Stone, IAEA, INDC(NDS)-0833, 2021). A site's number counts its element's sites in the structure's order.", "Spin–orbit coupling is left out, which can move the gradients at and beside Pt. In our tests it moved some heavy elements' by next to nothing, and Bi's in Bi₂Se₃ by over half.", "At La1, La2, La3 and Ga, a coarser mesh of k-points may change the gradient by up to a quarter, or by 0.04 × 10²¹ V/m² where it is small."], "caution": "Some of these results are doubtful; see the notes after them.", "structure": {"cell": {"a": 11.609, "b": 4.146, "c": 15.014, "beta": 110.95}, "sites": [["La", "4i", 0.0238, 0, 0.3826], ["La", "4i", 0.1021, 0, 0.9237], ["La", "4i", 0.2336, 0, 0.2268], ["Pt", "4i", 0.3645, 0, 0.4528], ["Pt", "4i", 0.3714, 0, 0.9247], ["Pt", "4i", 0.4757, 0, 0.7655], ["Ga", "4i", 0.263, 0, 0.5949]], "relaxed_in": "r²SCAN", "starting_structure": "a calculated one from the Alexandria database"}, "values": {"sites": {"La1": {"Vzz_1e21_V_per_m2": 8.67, "asymmetry": 0.85, "isotope": "139La", "quadrupole_coupling_size_MHz": 43.2, "highest_NQR_line_MHz": 8.55}, "La2": {"Vzz_1e21_V_per_m2": -3.51, "asymmetry": 0.4, "isotope": "139La", "quadrupole_coupling_size_MHz": 17.5, "highest_NQR_line_MHz": 3.69}, "La3": {"Vzz_1e21_V_per_m2": -6.52, "asymmetry": 0.15, "isotope": "139La", "quadrupole_coupling_size_MHz": 32.5, "highest_NQR_line_MHz": 6.95}, "Pt1": {"Vzz_1e21_V_per_m2": -15.7, "asymmetry": 0.84, "Vzz_axis": "at 56° to its shortest bond (to Ga)"}, "Pt2": {"Vzz_1e21_V_per_m2": -23.5, "asymmetry": 0.86, "Vzz_axis": "along a (towards a neighbouring La)"}, "Pt3": {"Vzz_1e21_V_per_m2": 25.5, "asymmetry": 0.6, "Vzz_axis": "along b"}, "Ga": {"Vzz_1e21_V_per_m2": 5.66, "asymmetry": 0.27, "isotope": "69Ga", "quadrupole_coupling_size_MHz": 23.4, "highest_NQR_line_MHz": 11.8}}}, "ground_state": {"method": "r²SCAN", "program": "dft", "energy_above_hull_meV_per_atom": 50, "magnetic_order": "none"}, "notes_on_the_results": {"notes": ["By Löwdin's projections in the DFT code, Pt1's d orbitals hold 8.98 electrons, and dxy + dx²−y² − (dxz + dyz)/2 − dz² is 0.00, with z along the axis of Vzz; Pt2's d orbitals hold 9.00 electrons, and dxy + dx²−y² − (dxz + dyz)/2 − dz² is −0.01, with z along the axis of Vzz; Pt3's d orbitals hold 9.02 electrons, and dxy + dx²−y² − (dxz + dyz)/2 − dz² is 0.00, with z along the axis of Vzz. These counts move charge from anions to cations, so they compare only between sites with like neighbours, and to about 0.03 electron. A positive imbalance makes Vzz more positive, but uneven p orbitals, which aren't counted, often outweigh it.", "The gradient at Pt1, Pt2 and Pt3 is what is left of large parts that cancel.", "We haven't compared a gradient at Pt1, Pt2 and Pt3 with measurement, so the known error doesn't cover it.", "Where the asymmetry is near 1, Vzz's sign and axis say little."]}, "run_times": {"this_property": ["r²SCAN single point with electric field gradients (14 atoms, 735 k-points): 2.7 min on 16 vCPUs (Intel Xeon).", "r²SCAN single point with electric field gradients on a coarser k-mesh as a check (14 atoms, 288 k-points): 92 s on 4 vCPUs (Intel Xeon).", "r²SCAN single point (14 atoms, 288 k-points): 39 s on 16 vCPUs (Intel Xeon).", "Together these used 60 vCPU-minutes."]}}